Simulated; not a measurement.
{"formula": "Er(ClO4)3", "space_group": "P6_3/m", "property": "elastic stiffness", "method": {"name": "r²SCAN, from the stresses under strains of about 1% with the atoms relaxed, at 0 K", "program": "our DFT code", "known_error": "In our tests of r²SCAN on semiconductors and insulators without moments, the bulk modulus was typically 6% from the measured one (167 crystals), and the shear modulus 4%, mostly too high (57)."}, "notes": ["The constants are the independent ones, in Voigt's notation, with x along a and y in the plane of a and b.", "The first three moduli are a polycrystal's, as Hill's means of Reuss's and Voigt's bounds, and they give the sound speeds and the Debye temperature. The hydrostatic bulk modulus is a single crystal's, in the limit of zero pressure. The minimum conductivity is Cahill's estimate of what vibrations alone would carry in the same solid fully disordered, at high temperature, and isn't the crystal's.", "An elastically stable crystal can still have unstable vibrations.", "With 4f held in the core, any softening from those electrons' order or their response to a strain is left out. In our tests on 19 such crystals of trivalent lanthanides, eight of them elements, the bulk modulus was typically 4% from the measured one.", "The remaining notes are on the crystal's structure and ground state.", "Er is calculated as trivalent, with its 4f electrons held in the core, so their moment and levels are left out. Its PAW file is pslibrary's, regenerated with an added f projector that was set by agreement with VASP.", "The gap in r²SCAN is usually too narrow, but the 4f levels that are left out, above all Pr's and Tb's, can really lie inside a wide gap, and make the real one narrower still."], "caution": "Some of these results are doubtful; see the notes after them.", "values": {"bulk_modulus_GPa": 35.8, "shear_modulus_GPa": 20.4, "young_modulus_GPa": 51.4, "poisson_ratio": 0.26, "elastically_stable": true, "elastic_constants_GPa": {"C11": 43.8, "C12": 16.6, "C13": 39.6, "C33": 107, "C44": 34.5}, "density_g_per_cm3": 3.78, "hydrostatic_bulk_modulus_GPa": 28.8, "bulk_modulus_bounds_GPa": [28.8, 42.9], "shear_modulus_bounds_GPa": [17.7, 23.1], "universal_anisotropy_index": 2.0, "bulk_over_shear_modulus": 1.76, "young_moduli_along_x_y_z_GPa": [29.0, 29.0, 55.2], "linear_compressibilities_along_x_y_z_per_TPa": [20.3, 20.3, -5.64], "longitudinal_sound_speed_km_per_s": 4.08, "transverse_sound_speed_km_per_s": 2.32, "mean_sound_speed_km_per_s": 2.58, "debye_temperature_K": 329, "minimum_lattice_thermal_conductivity_W_per_m_K": 0.89}, "structure": {"cell": {"a": 9.224, "c": 5.555}, "sites": [["Er", "2c", "1/3", "2/3", 0.25], ["Cl", "6h", 0.3895, 0.0952, 0.25], ["O", "6h", 0.0261, 0.4717, 0.25], ["O", "6h", 0.2144, 0.0214, 0.25], ["O", "12i", 0.203, 0.7429, 0.5393]], "relaxed_in": "r²SCAN", "starting_structure": "a measured one from the Crystallography Open Database"}, "ground_state": {"method": "r²SCAN", "program": "our DFT code", "energy_above_hull_meV_per_atom": 110, "magnetic_order_without_4f_moments": "none"}, "notes_on_the_results": {"notes": ["The crystal is so anisotropic that its polycrystal's bulk modulus, and what follows from that, is only a rough guide."]}, "run_times": {"this_property": ["Our DFT code, r²SCAN relaxation in a fixed cell for the elastic constants, 5 runs (32 atoms, 96 k-points): from 14 s (2 steps) to 66 s (6 steps) on 16 vCPUs (AMD EPYC), summing to 3.1 min."]}}